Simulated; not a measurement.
{"formula": "Sr8NiZn2", "space_group": "C2/m", "property": "Bader charges", "method": {"name": "r²SCAN+rVV10, with Bader's analysis of the density", "program": "our DFT code", "known_error": "In our tests on over 100 crystals, our DFT code's and VASP's mean charges of an element differed by 0.01 e in the median, and by about 0.3 e at most, in perchlorates, where our DFT code's match a calculation with all the electrons."}, "notes": ["Sites are numbered by element in the order of the structure's list, and are given only where an element's atoms differ by 0.05 e or more.", "A Bader charge is not an oxidation state: in a salt it's usually smaller, and in an alloy it also counts how the atoms share the space.", "Our own script averages the atoms' charges, and gives any maximum of the density on a bond between two like atoms of a non-metal or metalloid to those atoms.", "The remaining notes are on the crystal's structure and ground state.", "r²SCAN+rVV10 can give a metal moments that are too large, or that the real one lacks, and can choose the wrong order."], "caution": "Some of these results are doubtful; see the notes after them.", "structure": {"cell": {"a": 14.694, "b": 8.009, "c": 8.064, "beta": 91.31}, "sites": [["Sr", "4i", 0.1967, 0, 0.1135], ["Sr", "4i", 0.2953, 0, 0.6084], ["Sr", "8j", 0.0424, 0.2488, 0.7575], ["Ni", "2a", 0, 0, 0], ["Zn", "4i", 0.0877, 0, 0.4567]], "relaxed_in": "r²SCAN+rVV10", "starting_structure": "a calculated one from the Alexandria database"}, "values": {"mean_charges_e": null}, "ground_state": {"method": "r²SCAN+rVV10", "program": "our DFT code", "energy_above_hull_meV_per_atom": 101, "magnetic_order": "ferromagnetic", "kind_of_order_is_decided_in_this_method": false}, "notes_on_the_results": {"notes": ["A run for this analysis departs from the ground state's: a moment differs by 0.46 μB. So one of the two isn't converged, or they are in different states. For that reason its figures, which follow, don't count as the crystal's values.", "Bader charges, in e, as each element's mean: Sr +0.73, Ni −2.28 and Zn −1.79.", "Where an element's atoms differ, their charges by site are: Sr1 +0.75, Sr2 +0.81 and Sr3 +0.69.", "The atoms' regions have mean volumes, in Å³, of: Sr 40.1, Ni 50.0 and Zn 51.9.", "The remaining notes are on the crystal's structure and ground state.", "The magnetic order is undecided, since no order with opposed spins was tried."]}, "run_times": {"this_property": ["Our DFT code, r²SCAN+rVV10 single point with Bader charges, 2 runs (11 atoms, 200 k-points, spin-polarised): 5.2 to 15 min each on 16 vCPUs."]}}